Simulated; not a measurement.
{"formula": "TiWP2", "space_group": "Imm2", "property": "orbital make-up of the electronic states", "method": {"name": "r²SCAN, with Löwdin's projections of the states", "program": "our DFT code", "known_error": "In our tests on 61 crystals, our DFT code and VASP agreed within 0.05 eV on a centre and 1 point on a share nine times in ten, but another choice of orbitals often changes a share by 10 to 60% of itself, and typically moves a centre by 0.1 eV, or by 0.3 for an early metal's d and 0.7 for a metal's p."}, "notes": ["Our DFT code projects the states on free atoms' orbitals, made orthogonal by Löwdin's method, and our own script averages over energy, so counts and shares are approximate.", "A shell's centre is the mean energy of the middle 80% of its filled states, over all its element's atoms, and its marks are the means around their 10% and 90% points. Its count includes its share of the bonds, so a formally empty shell has one too.", "Energies are from the Fermi level, and states are counted down to −17 eV. A shell may have gaps between its marks, so its centre is a mean and needn't be a level. Weight in a distant band can pull a mark far out, and the centre too.", "Densities of states are of both spins, and are converged to about 5%, except beside narrow peaks and in dips. Those at the Fermi level are averaged over about 0.1 eV, so beside a steep edge they take in its tail.", "The rest of the states lies in shells that aren't named, such as most elements' outer s, or in no orbital, as between the atoms. Most metals' empty p shells aren't projected on, so their neighbours' counts and shares take in part of that weight.", "These states are calculated without spin–orbit coupling, which would split W 5d."], "values": {"filled_shells": {"Ti 3d": {"electrons_per_atom": 3.0, "centre_eV": -2.4, "lower_mark_eV": -7.0, "upper_mark_eV": -0.7}, "W 5d": {"electrons_per_atom": 5.2, "centre_eV": -3.26, "lower_mark_eV": -8.0, "upper_mark_eV": -0.8}, "P 3p": {"electrons_per_atom": 3.6, "centre_eV": -4.28, "lower_mark_eV": -6.7, "upper_mark_eV": -1.9}}, "states_at_the_fermi_level_per_eV_per_atom": 0.083, "mean_states_per_eV_per_atom_in_ranges_from_the_fermi_level": {"−1.5 to 0 eV": 0.58, "−0.3 to 0 eV": 0.11, "0 to 0.3 eV": 0.24, "0 to 1.5 eV": 0.45}, "shares_at_the_fermi_level_percent": {"Ti 3d": 44, "W 5d": 40, "P 3p": 12, "the rest": 4}, "states_at_the_fermi_level_per_eV_per_atom_of_its_element": {"Ti 3d": 0.15, "W 5d": 0.13, "P 3p": 0.021}}, "structure": {"cell": {"a": 3.216, "b": 3.282, "c": 11.147}, "sites": [["Ti", "2a", 0, 0, 0], ["W", "2b", 0, 0.5, 0.2449], ["P", "2a", 0, 0, 0.5802], ["P", "2b", 0, 0.5, 0.8323]], "relaxed_in": "r²SCAN", "starting_structure": "a calculated one from the Materials Project"}, "ground_state": {"method": "r²SCAN", "program": "our DFT code", "energy_above_hull_meV_per_atom": 0, "magnetic_order": "none"}, "notes_on_the_results": {"notes": ["Within 1.5 eV of the Fermi level the density of states, per eV and atom and averaged over about 0.1 eV, is highest (1.14) at −0.85 eV. It stays above half of that from −1.58 to −0.63 eV, which reaches beyond those 1.5 eV. Within 1.5 eV of the Fermi level it is lowest (0.058) at −0.05 eV."]}, "run_times": {"this_property": ["Our DFT code, r²SCAN single point with density of states (4 atoms, 12×12×12 k-mesh, 21×21×21 k-mesh for the density of states): 20 s on 16 vCPUs (AMD EPYC)."]}}